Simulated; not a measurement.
{"formula": "V2Ru3Ge2", "space_group": "R3m", "property": "effective masses", "method": {"name": "r²SCAN without spin–orbit coupling or phonons, as the bare bands' conductivity masses, averaged over each edge's carriers at 300 K", "program": "The DFT code and BoltzTraP2 26.3.1", "known_error": "Our tests don't cover masses that fail their checks, or that are from a gap under 0.1 eV."}, "notes": ["Carrier masses, by BoltzTraP2 on the DFT code's bands in r²SCAN without spin–orbit coupling, whose gap is 0.06 eV. They are averaged over the carriers in all of a band edge's valleys at 300 K, with one relaxation time. Below, k is in the reciprocal axes of the conventional cell. The figures in these notes are only a guide, and aren't given as values.", "The remaining notes are on the crystal's structure and ground state.", "In an intermetallic compound, boride, carbide or silicide of a transition metal, the gap in r²SCAN can be too wide as well as too narrow."], "caution": "Some of these results are doubtful; see the notes after them.", "structure": {"cell": {"a": 4.164, "c": 20.219}, "sites": [["V", "3a", 0, 0, 0], ["V", "3a", 0, 0, 0.4894], ["Ru", "3a", 0, 0, 0.1208], ["Ru", "3a", 0, 0, 0.6182], ["Ru", "3a", 0, 0, 0.87], ["Ge", "3a", 0, 0, 0.2539], ["Ge", "3a", 0, 0, 0.7401]], "relaxed_in": "r²SCAN", "starting_structure": "a calculated one from the Open Quantum Materials Database"}, "values": {"electron_mass_mₑ": null, "hole_mass_mₑ": null}, "ground_state": {"method": "r²SCAN", "program": "dft", "energy_above_hull_meV_per_atom": 12, "magnetic_order": "none"}, "notes_on_the_results": {"notes": ["Electrons, whose edge lies at the zone-boundary point k = (0, 0.5, 1): 0.56 mₑ in the ab plane and 0.45 along c, with a harmonic mean of 0.52. Their density-of-states mass, with all bands and valleys, is 1.09 mₑ. At the edge's own wavevector, the next band lies 0.99 eV higher. Among the states within 0.1 eV of the edge, that vertical distance falls to about 0.85 eV.", "Holes, whose edge lies at Γ: 0.69 mₑ in the ab plane and 3.94 along c, with a harmonic mean of 0.95. Their density-of-states mass, with all bands and valleys, is 2.52 mₑ. Two bands meet at the edge, to within 5 meV.", "With a gap under 0.1 eV the masses are unsure, since a slight error in the levels could close it, or change a light mass greatly."]}, "run_times": {"this_property": ["r²SCAN single point with band energies, 4 runs (7 atoms, 500 k-points): from 18 s (bands at 58 k-points) to 29 s (bands at 253 k-points) on 4 vCPUs (AMD EPYC), summing to 99 s.", "r²SCAN single point with band energies, 2 runs (7 atoms, 500 k-points, bands at 320 k-points): 11 to 13 s each on 16 vCPUs (AMD EPYC).", "BoltzTraP2, band interpolation and Boltzmann transport (7 atoms, 4 bands, 772 irreducible k-points): 30 s on 4 vCPUs (Intel Xeon).", "Together these used 15 vCPU-minutes."]}}